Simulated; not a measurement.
{"material": "amorphous Al₅₃B₄₇ oxide", "family": "silicate glasses and oxynitrides", "design": {"base": "Al", "second": "B", "second_percent": 47, "third": null, "third_percent": 0, "fourth": null, "fourth_percent": 0, "nitrogen": 0}, "nominal_atomic_percent": {"Al": 21.2, "B": 18.8, "O": 60.0}, "method": "One cell of this glass, which learned potentials quenched from the melt and DFT then relaxed. One cell's values scatter about the glass's. Springs kept the hot anions from pairing. So fast a quench leaves more disorder than a real glass has, and the composition may really crystallise or unmix. VASP then calculated the cells in r²SCAN+rVV10 at one k-point, without spin. A cell counts as relaxed if no force is over 0.15 eV/Å. A learned potential proposes how the ions follow a strain or a field, and directions in which it slides are pinned. That can leave one cell's modulus a fifth too high. The moduli are Voigt's averages, an upper bound. Neighbours are counted within 1.32 times the cation's usual distance to its three nearest anions, and their means are over the cations. The mean bond length averages each kind of bond's median. The formation energy is from the elements' crystals and molecules, whose runs had their own cutoff and k-meshes, with no correction. The electrons' responses are plain r²SCAN's. The spectrum is of independent electrons on a finer mesh, with the empty bands raised by HSE06's shift. Tauc's line is fitted where α is 30,000 to 200,000 per cm, and no gap is given where it ends well below the cells' lowest transitions. The index is at 633 nm, from ε∞ in a finite field, with that spectrum's dispersion.", "check_against_measurements": {"summary": "Against measurements on dense films and bulk glasses of oxides and oxynitrides, this method's mean error, and its root-mean-square error in a change, were: density 1% low and 5% (45 cases); Young's modulus 18% low and 21% (29 cases); index 1% high and 3% (34 cases); dielectric constant κ 3% low and 37% (76 cases); Tauc gap 13% low and 23% (31 cases, and 1 with no value). Over amorphous materials of all sorts, they were 1% high and 2% for 50 bond lengths, and 1% high and 13% for 53 coordination numbers. No formation energy or thermal conductivity was compared.", "properties": {"density": {"bar": "met", "least_change_taken_as_resolved": "12%"}, "Young's modulus": {"bar": "missed, with an error in a change of 21% (23% among films), against a bar of 11% and 64% for predicting no change", "least_change_taken_as_resolved": "26%"}, "refractive index": {"bar": "missed, with an error in a change of 4.1% among films, against a bar of 3.5% and 19% for predicting no change", "least_change_taken_as_resolved": "7%"}, "dielectric constant κ": {"bar": "missed, with an error in a change of 37% (45% among films), against a bar of 15% and 90% for predicting no change", "least_change_taken_as_resolved": "57%"}, "Tauc gap": {"bar": "missed, with an error in a change of 23%, against a bar of 9% and 39% for predicting no change", "least_change_taken_as_resolved": "26%"}, "mean bond length": {"bar": "missed, with an error in a change of 2.7% among films, against a bar of 2% and 22% for predicting no change", "least_change_taken_as_resolved": "4%"}, "mean coordination number": {"bar": "missed, with an error in a change of 13% (15% among films), against a bar of 10% and 69% for predicting no change", "least_change_taken_as_resolved": "17%"}}}, "atoms_in_the_cell": {"Al": 22, "B": 18, "O": 60}, "density_g_per_cm3": 2.631, "youngs_modulus_gpa": 96.026, "mean_coordination": 4.0, "mean_bond_length_angstrom": 1.685, "formation_energy_ev_per_atom": -2.896, "static_dielectric_constant": 6.126, "refractive_index": 1.588, "tauc_gap_ev": 6.768, "bulk_modulus_gpa": 76.322, "shear_modulus_gpa": 37.21, "electronic_dielectric_constant": 2.491, "hse06_gap_between_levels_at_gamma_ev": 5.962, "failures": [], "structure_from_the_learned_potential": {"cubic_cell_side_angstrom": 10.344, "positions_angstrom": {"Al": [[4.257, 1.726, 0.34], [9.44, 7.915, 6.39], [1.902, 9.465, 7.957], [3.933, 1.54, 7.85], [0.64, 5.742, 4.938], [3.958, 2.761, 4.833], [1.625, 10.068, 0.6], [6.787, 7.884, 6.891], [0.251, 7.819, 9.146], [9.483, 6.989, 2.929], [2.333, 4.177, 7.155], [4.429, 6.261, 8.589], [7.814, 0.016, 5.115], [6.249, 5.885, 3.744], [5.353, 9.714, 8.757], [9.774, 3.508, 6.45], [8.532, 9.703, 2.512], [6.479, 4.931, 0.335], [6.925, 1.686, 0.257], [7.311, 5.264, 6.931], [3.962, 7.4, 3.25], [8.848, 3.218, 9.127]], "B": [[1.697, 2.386, 3.403], [9.132, 0.793, 0.353], [5.562, 3.401, 2.424], [6.43, 8.231, 3.85], [2.317, 3.923, 1.308], [5.864, 1.29, 6.465], [9.909, 1.546, 4.285], [1.04, 1.845, 7.862], [2.635, 9.113, 4.942], [1.037, 9.187, 3.166], [8.271, 5.015, 4.468], [3.898, 8.323, 6.866], [3.448, 5.498, 5.014], [1.711, 5.972, 2.162], [6.339, 7.568, 9.574], [10.01, 5.501, 10.306], [8.786, 7.588, 0.675], [3.923, 4.01, 9.537]], "O": [[9.01, 0.538, 3.919], [0.854, 4.657, 6.4], [5.088, 3.174, 3.64], [0.662, 5.945, 3.078], [8.08, 0.615, 1.313], [4.96, 7.711, 9.626], [8.563, 1.486, 9.64], [1.658, 5.09, 1.103], [9.433, 4.518, 4.885], [1.614, 8.839, 9.638], [0.914, 0.55, 7.936], [8.11, 5.833, 3.374], [2.83, 9.154, 6.324], [0.432, 8.295, 7.455], [3.511, 4.296, 5.728], [4.599, 1.876, 6.196], [8.248, 6.748, 7.027], [8.159, 8.053, 1.827], [6.803, 1.311, 5.539], [2.475, 2.002, 4.431], [10.078, 8.761, 2.896], [3.247, 3.498, 0.42], [3.714, 8.789, 4.216], [5.579, 2.416, 1.445], [4.442, 2.712, 9.079], [2.311, 2.412, 7.504], [9.605, 4.237, 10.321], [9.178, 8.349, 10.006], [3.584, 10.237, 8.392], [8.133, 9.136, 6.28], [6.853, 8.55, 8.72], [4.913, 5.003, 9.89], [3.4, 7.277, 7.529], [0.398, 1.986, 3.289], [7.07, 9.439, 3.698], [2.813, 0.916, 0.519], [5.722, 7.553, 2.838], [5.181, 8.751, 6.839], [5.866, 0.82, 7.723], [5.861, 6.087, 7.468], [6.55, 7.446, 4.955], [1.883, 9.387, 2.184], [7.199, 3.438, 10.056], [0.008, 0.423, 0.617], [5.606, 0.538, 10.186], [1.371, 9.332, 4.505], [0.035, 2.769, 8.043], [2.356, 6.256, 5.009], [0.301, 6.105, 9.291], [4.488, 5.891, 4.213], [7.046, 6.557, 10.188], [9.821, 2.005, 5.536], [7.064, 4.838, 5.138], [2.774, 6.761, 2.228], [6.09, 4.682, 2.148], [9.495, 6.392, 1.037], [8.312, 3.931, 7.49], [9.898, 7.136, 4.898], [3.19, 4.804, 8.53], [2.233, 3.27, 2.498]]}}, "structure_relaxed_by_dft": {"cubic_cell_side_angstrom": 10.334, "positions_angstrom": {"Al": [[4.26, 1.724, 0.355], [9.423, 7.914, 6.379], [1.899, 9.447, 7.939], [3.927, 1.541, 7.853], [0.632, 5.749, 4.938], [3.968, 2.775, 4.846], [1.636, 10.053, 0.59], [6.773, 7.877, 6.87], [0.252, 7.812, 9.135], [9.468, 6.979, 2.925], [2.327, 4.18, 7.156], [4.417, 6.262, 8.587], [7.798, 0.028, 5.108], [6.23, 5.876, 3.739], [5.347, 9.703, 8.759], [9.759, 3.506, 6.438], [8.507, 9.691, 2.514], [6.482, 4.928, 0.344], [6.922, 1.678, 0.256], [7.291, 5.26, 6.931], [3.948, 7.393, 3.22], [8.832, 3.212, 9.11]], "B": [[1.722, 2.366, 3.407], [9.138, 0.784, 0.329], [5.572, 3.387, 2.435], [6.405, 8.224, 3.848], [2.314, 3.908, 1.316], [5.875, 1.313, 6.477], [9.915, 1.532, 4.27], [1.038, 1.841, 7.851], [2.626, 9.117, 4.929], [1.028, 9.179, 3.151], [8.254, 5.011, 4.465], [3.892, 8.324, 6.857], [3.43, 5.509, 5.008], [1.696, 5.953, 2.151], [6.346, 7.566, 9.562], [10.014, 5.483, 10.3], [8.763, 7.573, 0.671], [3.927, 4.01, 9.54]], "O": [[8.991, 0.542, 3.909], [0.852, 4.656, 6.394], [5.106, 3.16, 3.656], [0.659, 5.941, 3.082], [8.085, 0.607, 1.3], [4.962, 7.719, 9.616], [8.549, 1.477, 9.61], [1.615, 5.052, 1.1], [9.419, 4.521, 4.888], [1.618, 8.826, 9.622], [0.915, 0.543, 7.912], [8.093, 5.833, 3.373], [2.819, 9.154, 6.311], [0.427, 8.284, 7.442], [3.498, 4.304, 5.729], [4.612, 1.914, 6.217], [8.235, 6.741, 7.011], [8.137, 8.045, 1.821], [6.815, 1.337, 5.546], [2.494, 1.99, 4.446], [10.055, 8.756, 2.884], [3.261, 3.499, 0.437], [3.701, 8.765, 4.206], [5.586, 2.396, 1.459], [4.446, 2.708, 9.08], [2.312, 2.417, 7.507], [9.608, 4.215, 10.306], [9.163, 8.334, 9.988], [3.581, 10.225, 8.385], [8.119, 9.13, 6.268], [6.852, 8.545, 8.699], [4.92, 5.008, 9.886], [3.39, 7.284, 7.533], [0.431, 1.933, 3.269], [7.053, 9.432, 3.703], [2.816, 0.92, 0.55], [5.708, 7.538, 2.829], [5.176, 8.751, 6.824], [5.867, 0.817, 7.727], [5.846, 6.094, 7.462], [6.524, 7.436, 4.954], [1.879, 9.339, 2.162], [7.191, 3.431, 10.051], [0.031, 0.428, 0.584], [5.6, 0.531, 10.182], [1.361, 9.356, 4.49], [0.029, 2.768, 8.033], [2.341, 6.272, 5.015], [0.316, 6.099, 9.285], [4.465, 5.883, 4.188], [7.051, 6.552, 10.179], [9.841, 2.008, 5.519], [7.041, 4.836, 5.137], [2.777, 6.723, 2.196], [6.09, 4.675, 2.15], [9.486, 6.379, 1.04], [8.295, 3.925, 7.479], [9.872, 7.139, 4.886], [3.187, 4.804, 8.528], [2.25, 3.274, 2.52]]}}, "run_times": ["melt and quench on the learned potential PET-MAD-S 1.6 (with VASP's single points, to correct its pressure), 5 runs (100 atoms): 6,169 to 6,778 s each on 4 vCPUs (AMD EPYC).", "r²SCAN+rVV10 relaxation in VASP, 6 runs (100 atoms): 198 to 457 s each on 16 vCPUs (AMD EPYC, Intel Xeon).", "r²SCAN response to a field in VASP, 4 runs (100 atoms): 452 to 1,202 s each on 16 vCPUs (AMD EPYC, Intel Xeon).", "r²SCAN+rVV10 force constants in VASP, 4 runs (100 atoms): 492 to 519 s each on 16 vCPUs (AMD EPYC).", "r²SCAN+rVV10 elastic constants in VASP, 6 runs (100 atoms): 576 to 943 s each on 16 vCPUs (AMD EPYC, Intel Xeon).", "HSE06 levels in VASP, 4 runs (100 atoms): 79 to 107 s each on 16 vCPUs (AMD EPYC, Intel Xeon).", "r²SCAN optical spectrum in VASP, 4 runs (100 atoms): 227 to 477 s each on 16 vCPUs (AMD EPYC, Intel Xeon).", "melt and quench on the learned potential PET-MAD-S 1.6 (100 atoms): 5,126 s on 4 vCPUs (Intel Xeon)."]}